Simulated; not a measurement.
{"material": "amorphous Ba₃₉Al₃₃Si₁₈B₁₀ oxynitride with 34% N", "nominal_atomic_percent": {"Al": 15.05, "B": 4.56, "Ba": 17.79, "N": 18.49, "O": 35.89, "Si": 8.21}, "how_its_cells_were_made": "The learned potential PET-MAD-S 1.6 cooled 6 melts of about 101 atoms (starting temperature 3900 to 4500 K) at 110 to 120 K/ps, with its pressure corrected to DFT's, to 45% of their starting temperature, and then to 300 K in a few ps. VASP, in r²SCAN+rVV10 without spin, then relaxed each glass's atoms and volume at 0 K. Springs kept the hot anions from pairing. So fast a quench leaves more disorder than a real glass has, and the composition may really crystallise or unmix.", "caution": "Some of these results are doubtful; see the notes after them.", "cell": "Number 3 of 6. One cell's values scatter about the glass's.", "atoms_in_the_cell": {"Al": 15, "B": 5, "Ba": 18, "N": 18, "O": 37, "Si": 8}, "structure": {"method": "A learned potential's quench, last relaxed in r²SCAN+rVV10 by our DFT code.", "cubic_cell_side_angstrom": 11.823, "positions_angstrom": {"Al": [[6.24, 8.92, 1.22], [4.78, 8.46, 5.78], [6.96, 4.34, 7.92], [1.66, 3.48, 11.31], [9.19, 2.51, 9.34], [7.82, 10.66, 3.84], [4.65, 7.34, 3.41], [6.42, 3.67, 10.33], [5.82, 5.97, 6.01], [4.4, 1.56, 11.11], [10.81, 1.75, 11.45], [5.58, 11.23, 6.27], [3.48, 10.19, 11.58], [11.61, 1.44, 8.34], [11.8, 0.33, 5.06]], "B": [[4.12, 2.01, 1.88], [2.52, 7.66, 10.11], [1.8, 5.93, 9.98], [2.85, 0.61, 5.17], [7.19, 6.67, 3.8]], "Ba": [[9.01, 1.61, 6.15], [2.69, 11.45, 8.37], [5.31, 7.12, 9.06], [8.75, 4.08, 1.29], [7.62, 0.4, 0.65], [6.0, 10.47, 9.61], [1.23, 3.94, 3.79], [0.2, 9.32, 10.79], [5.96, 2.52, 4.64], [10.46, 5.56, 9.74], [9.77, 7.62, 1.73], [8.28, 8.37, 6.92], [3.22, 3.71, 8.24], [1.0, 0.59, 1.84], [1.61, 8.21, 2.88], [4.21, 5.28, 0.77], [4.45, 10.98, 2.84], [1.32, 7.68, 7.07]], "N": [[8.62, 10.55, 10.71], [10.21, 1.44, 1.34], [10.71, 0.64, 9.9], [8.19, 0.94, 8.89], [3.35, 6.08, 3.65], [3.15, 6.32, 10.33], [1.13, 7.15, 9.54], [11.38, 0.23, 6.82], [6.19, 7.16, 4.55], [4.14, 6.87, 6.4], [5.84, 1.91, 9.99], [6.74, 2.67, 7.17], [7.23, 5.88, 7.05], [10.98, 9.15, 6.3], [3.0, 8.99, 10.29], [5.56, 9.55, 6.92], [4.99, 1.41, 1.11], [4.04, 0.25, 5.52]], "O": [[1.52, 4.6, 0.88], [0.69, 2.1, 11.66], [10.41, 2.77, 8.07], [6.49, 4.24, 0.12], [6.78, 11.56, 4.98], [5.66, 0.33, 7.77], [9.77, 3.03, 10.9], [7.56, 8.38, 9.43], [1.67, 0.9, 4.71], [0.6, 10.01, 8.34], [1.49, 1.8, 8.4], [5.57, 4.62, 9.09], [9.01, 9.58, 4.52], [2.41, 10.36, 1.18], [0.72, 7.26, 0.79], [6.84, 9.98, 2.54], [8.05, 6.14, 3.07], [5.18, 10.03, 0.36], [3.69, 11.79, 10.74], [1.24, 4.63, 9.98], [7.99, 3.88, 9.34], [9.83, 7.98, 10.82], [2.12, 5.04, 5.96], [4.77, 4.58, 5.49], [7.6, 8.44, 0.26], [10.95, 1.52, 4.04], [4.05, 8.85, 4.22], [5.23, 7.62, 1.81], [3.32, 2.98, 11.09], [8.83, 0.02, 3.1], [11.11, 8.21, 3.72], [11.78, 5.66, 2.72], [8.58, 2.54, 3.43], [11.59, 10.7, 4.12], [10.75, 5.4, 0.36], [3.3, 2.42, 2.77], [9.72, 10.47, 8.26]], "Si": [[9.67, 1.42, 2.93], [0.31, 5.72, 1.14], [3.46, 5.67, 5.3], [10.66, 9.41, 4.67], [11.16, 10.43, 7.39], [6.58, 1.54, 8.45], [8.47, 8.84, 10.71], [9.31, 11.54, 9.5]]}}, "density": {"method": "The volume that VASP's r²SCAN+rVV10 gave after the learned potential's quench.", "known_error": "It was 4% from the measured density (root mean square) in 45 oxide glasses and dense films.", "g_per_cm3": 4.02}, "thermal_conductivity": {"method": "Calculated by the harmonic theory of Allen and Feldman, in r²SCAN+rVV10 without spin, by our plane-wave PAW DFT code. That relaxed the cell's atoms again at its volume, to 0.003 eV/Å, and found its force constants by perturbation theory, at 500 eV and Γ. They were interpolated to 4×4×4 wavevectors, with the long-ranged forces of the Born charges. A mode's diffusivity sums its couplings to the others by the heat flux, and we gave that sum's delta function a Gaussian's standard deviation of 1.2 meV, which is four spacings of the lower half of the modes. The modes have Bose–Einstein statistics, and the structure is frozen at every temperature. Anharmonicity, the long free paths of sound waves, any electrons' heat and a film's interfaces are left out.", "known_error": "It usually reads low, and it failed its check on films. For about 55 bulk oxide glasses at room temperature, it gave a median 0.8 of the measured value, and 0.65 to 1.1 for eight in ten. About a quarter of those were measured as diffusivities, which we multiplied by our own heat capacities. For 19 oxide and nitride films the median was 0.8 too, but that range was 0.5 to 1.6, and it predicted the changes between one laboratory's films no better than assuming none. In–Zn and In–Ga–Zn oxides read 0.45 to 0.75, and no oxide of Hf or Zr could be checked. Other temperatures are nearly unchecked, and the cold values can be much lower still, as Si₃N₄'s was at 100 K.", "at_300_k_w_per_m_k": 0.497, "along_x_y_and_z_at_300_k_w_per_m_k": [0.512, 0.447, 0.531], "by_temperature_w_per_m_k": {"100 K": 0.286, "150 K": 0.37, "200 K": 0.428, "250 K": 0.468, "300 K": 0.497, "400 K": 0.534, "500 K": 0.556, "600 K": 0.57}}, "dielectric_response": {"method": "Perturbation theory in r²SCAN+rVV10 by our DFT code, on a shifted 2×2×2 mesh, with the ions' part from the harmonic modes at Γ. One soft mode can dominate that part in a cell.", "known_error": "These weren't themselves checked against measurements. In 356 oxide cells both constants were a median 2% above those of a method in VASP, whose static constant erred by about 25% against measured oxides. That one was 1.6 to 1.8 times too high for five of nine films with much La or Zr, and only 0.4 to 0.6 of the four highest measured constants, those of Nb₂O₅, SrTa₂O₆, LaLuO₃ and a bismuth borate.", "electronic_dielectric_constant": 3.27, "static_dielectric_constant": 11.8, "mean_born_charges_e": {"Al": 2.45, "B": 1.47, "Ba": 2.62, "N": -2.25, "O": -2.0, "Si": 2.9}}, "notes_on_the_results": {"caution": ["In this cell, as last relaxed in r²SCAN+rVV10 by our DFT code, boron has only two neighbours within 2 Å at 3 of 5 sites. The learned potential's fast quench often leaves such atoms, which a real glass needn't have. In r²SCAN+rVV10, cells with them typically have a harmonic mode at 1,800 to 2,100 cm⁻¹, which cells without them lack."]}, "run_times": ["r²SCAN+rVV10 relaxation, perturbation theory with a field and Allen–Feldman sums in our DFT code (101 atoms): 592 s on 16 vCPUs (AMD EPYC)."]}